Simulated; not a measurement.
{"formula": "Ag3VS4", "space_group": "Pmn2_1", "property": "Bader charges", "method": {"name": "r²SCAN, with Bader's analysis of the density", "program": "our DFT code", "known_error": "In our tests on over 100 crystals, our DFT code's and VASP's mean charges of an element differed by 0.01 e in the median, and by about 0.3 e at most, in perchlorates, where our DFT code's match a calculation with all the electrons."}, "notes": ["A Bader charge is not an oxidation state: in a salt it's usually smaller, and in an alloy it also counts how the atoms share the space.", "Our own script averages the atoms' charges, and gives any maximum of the density on a bond between two like atoms of a non-metal or metalloid to those atoms.", "The remaining notes are on the crystal's structure and ground state.", "r²SCAN puts Cu's and Ag's filled d levels too high, so such a compound's gap is typically 0.6 to 1.1 eV too narrow, and can close."], "structure": {"cell": {"a": 7.736, "b": 6.824, "c": 6.692}, "sites": [["Ag", "2a", 0, 0.1507, 0], ["Ag", "4b", 0.2487, 0.3221, 0.4933], ["V", "2a", 0, 0.8218, 0.5137], ["S", "2a", 0, 0.1193, 0.626], ["S", "2a", 0, 0.8242, 0.1921], ["S", "4b", 0.2309, 0.6716, 0.6204]], "relaxed_in": "r²SCAN", "starting_structure": "a calculated one from the Alexandria database"}, "values": {"mean_charges_e": {"Ag": 0.5, "V": 1.61, "S": -0.77}, "mean_basin_volumes_Å3": {"Ag": 21.3, "V": 10.0, "S": 25.7}}, "ground_state": {"method": "r²SCAN", "program": "our DFT code", "energy_above_hull_meV_per_atom": 0, "magnetic_order": "none"}, "run_times": {"this_property": ["Our DFT code, r²SCAN single point with Bader charges (16 atoms, 120 k-points): 42 s on 4 vCPUs (AMD EPYC)."]}}